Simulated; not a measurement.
{"formula": "Mg3PdAg", "space_group": "Cmcm", "property": "Bader charges", "method": {"name": "r²SCAN, with Bader's analysis of the density", "program": "our DFT code", "known_error": "In our tests on over 100 crystals, our DFT code's and VASP's mean charges of an element differed by 0.01 e in the median, and by about 0.3 e at most, in perchlorates, where our DFT code's match a calculation with all the electrons."}, "notes": ["Sites are numbered by element in the order of the structure's list, and are given only where an element's atoms differ by 0.05 e or more.", "A Bader charge is not an oxidation state: in a salt it's usually smaller, and in an alloy it also counts how the atoms share the space.", "Our own script averages the atoms' charges, and gives any maximum of the density on a bond between two like atoms of a non-metal or metalloid to those atoms.", "Electrons between the atoms, as in an electride, count as an atom's unless the density has a maximum there."], "structure": {"cell": {"a": 4.624, "b": 16.687, "c": 4.626}, "sites": [["Mg", "4c", 0, 0.0619, 0.25], ["Mg", "4c", 0, 0.2495, 0.25], ["Mg", "4c", 0, 0.4359, 0.25], ["Pd", "4c", 0, 0.8479, 0.25], ["Ag", "4c", 0, 0.6557, 0.25]], "relaxed_in": "r²SCAN", "starting_structure": "a calculated one from the Alexandria database"}, "values": {"mean_charges_e": {"Mg": 1.43, "Pd": -2.47, "Ag": -1.82}, "charges_of_unlike_sites_e": {"Mg1": 1.4, "Mg2": 1.57, "Mg3": 1.31}, "mean_basin_volumes_Å3": {"Mg": 7.5, "Pd": 35.3, "Ag": 31.5}}, "ground_state": {"method": "r²SCAN", "program": "our DFT code", "energy_above_hull_meV_per_atom": 19, "magnetic_order": "none"}, "run_times": {"this_property": ["Our DFT code, r²SCAN single point with Bader charges (10 atoms, 512 k-points): 29 s on 16 vCPUs (AMD EPYC)."]}}